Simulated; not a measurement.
{"formula": "MgTe", "space_group": "P6_3/mmc", "property": "point defect", "of": {"defect": "Al on Mg's site"}, "method": {"name": "HSE06 supercell at one k-point, with the atoms held where r²SCAN+rVV10 left them after a search in PBEsol, and corrected for its size", "program": "VASP 6.6.1, with our DFT code for the band gap and the permittivities, and pydefect 0.10.1 for the correction", "known_error": "Twenty donors' levels were 0.13 eV from measured ones on average, but the eight deeper than 0.1 eV were 0.3 off and the worst 1.2."}, "notes": ["Charges from +1 to −1 were calculated, in a supercell of 48 atoms whose images lie 10.8 Å apart. There, at one mean-value k-point, away from Γ, VASP relaxed eight defect structures with PBEsol, and then, with r²SCAN+rVV10, the best at each charge that the defect held. A relaxation stops, often at its first step in the second functional, once it is predicted to gain under 4 meV more in the first or 8 meV in the second, and that gain is counted. One that runs out of steps may have up to 50 meV left. The size correction (after Kumagai and Oba) uses a static permittivity of 16.5 to 19.9 by axis.", "Only the nearest neighbours are listed, so longer bonds may be left out.", "The remaining notes are on the crystal's structure and ground state.", "The gap in r²SCAN+rVV10 is typically 20 to 30% too narrow, by our tests.", "With spin–orbit coupling a gap in r²SCAN+rVV10 is usually too narrow, so it needn't be nearer the real one than the gap without."], "caution": "Some of these results are doubtful; see the notes after them.", "structure": {"cell": {"a": 4.191, "c": 6.839}, "sites": [["Mg", "2a", 0, 0, 0], ["Te", "2c", "1/3", "2/3", 0.25]], "relaxed_in": "r²SCAN+rVV10", "starting_structure": "a calculated one from the Open Quantum Materials Database"}, "values": {"host_band_gap_eV": 1.51, "stable_charges": [1, 0], "further_charges_may_be_stable": true, "transition_levels": [{"charges": "+1/0", "above_valence_band_eV": null, "below_conduction_band_eV": null}]}, "ground_state": {"method": "r²SCAN+rVV10", "program": "our DFT code", "energy_above_hull_meV_per_atom": 23, "magnetic_order": "none"}, "notes_on_the_results": {"notes": ["VASP then ran HSE06 on three of the defect's structures and on the perfect cell, with the atoms held. Those are the states that were stable in r²SCAN or might become so, and the hybrid hasn't tested any other charge. The valence-band top is the perfect cell's highest level, moved by r²SCAN's step from its k-point to the true top, and the gap of 1.5 eV is HSE06's by our DFT code. These values leave out spin–orbit coupling, which narrows the ground state's gap by 0.25 eV.", "As the Fermi level rises through the gap, the defect's charge goes from +1 to 0. (+1/0) isn't settled: at a charge of 0, the study in r²SCAN, with self-interaction taken out, traps its electron, and the hybrid binds it less than that study does, and by under 0.6 eV if at all, on a structure from that study. It isn't known whether the defect can turn negative.", "Counting from the valence-band top, the study from r²SCAN+rVV10's energies, in the same gap, has (+1/0) at 1.14 eV. That study's energy at a charge of 0 isn't plain r²SCAN's, whose self-interaction tends to spread a carrier. The trapped electron's energy is taken from its orbital, as calculated in the same structure without that carrier. Not all of that study's levels are settled.", "At a charge of +1, it has 6 Te at 2.84 to 2.87 Å and 2 Mg at 3.47 Å, where Mg had 6 Te at 2.96 Å and 2 Mg at 3.42 Å.", "With self-interaction taken out, the study in r²SCAN traps an electron 0.37 eV from the conduction-band bottom, at a charge of 0. Methods can differ by half an eV or more on such a carrier, even on one structure.", "These further numbers aren't settled. A state at a charge of 0 isn't counted, since a carrier is bound less than in r²SCAN with its self-interaction taken out. If it is counted, then by HSE06's own states, at +1 and 0, (+1/0) lies 0.16 eV below the conduction-band bottom.", "No starting structure put a second electron into the first one's distortion, so a state with two may lie lower than any here, which would deepen its level or add one.", "The remaining notes are on the crystal's structure and ground state.", "The crystal lies 23 meV per atom above another structure of this formula, a measured one (COD 1538744) in space group P6_3mc."]}, "run_times": {"this_property": ["Our DFT code, r²SCAN single point, 2 runs (4 atoms): 4 s (144 k-points) and 6 s (486 k-points) on 4 vCPUs (AMD EPYC).", "Our DFT code, r²SCAN single point with band energies, 3 runs (4 atoms): from 3 s (144 k-points, bands at 21 k-points) to 7 s (144 k-points, bands at 65 k-points) on 4 vCPUs (AMD EPYC), summing to 15 s.", "Our DFT code, HSE06 single point with band energies (4 atoms, 196 k-points, bands at 2 k-points): 23 s on 16 vCPUs (AMD EPYC).", "Our DFT code, r²SCAN DFPT Γ-point phonons, permittivity and Born charges with their ground state (4 atoms, 196 k-points, 600-point k-mesh for the density and further k-points of its own for the field's response): 49 s on 4 vCPUs (AMD EPYC).", "pydefect, finite-size charge corrections, 15 runs: 2 to 3 s each on 4 vCPUs, summing to 40 s.", "Its runs, timed or not, include those on the perfect crystal, and the semilocal search for the defect's structures."]}}